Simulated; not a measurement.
{"series": "Capture at the levels of O_C–Ti_Si in 4H-SiC", "what_changes": "the charge", "about": "These values are gathered from the members' own records, and the series may have further members that aren't given here. A pair of members is compared in the methods that have both. The methods disagree on it if two put it in opposite orders, each by more than any stated margin, and it's otherwise too close to tell if one is within that margin. Signs are counted likewise. A percentage is null where the mean size is within the margin. Agreement between methods doesn't show that they're right.", "quantities": [{"quantity": "the level above the valence band, in eV", "methods_and_checks": ["DFT, in supercells of 120 to 224 sites, with the screened hybrid HSE06, r²SCAN with 1/ε∞ of exact exchange (DD-r²SCAN), the middle-range hybrid HISS and plain r²SCAN. Each has its own band edges and its own curves, along the line between the two charges' minima. A small v is a vacancy. HSE06's levels passed their lab check, missing 55 measured ones, mostly in Si, Ge and GaN, by 0.13 eV on average (10% of the gap), while HISS's and r²SCAN's failed it. HSE06's differences within a host missed by 0.14 eV, nearly their own mean size, its only three in oxides were about 0.4 eV too shallow, and no gate oxide or silicon nitride was checked."], "members": [{"member": "(+2/+1)", "note": "It lies on the hexagonal site of C and the quasi-cubic site of Si.", "HSE06": 1.57, "DD-r²SCAN": 1.69, "HISS": 1.58, "r²SCAN": 1.36}, {"member": "(+1/0)", "note": "It lies on the hexagonal site of C and the quasi-cubic site of Si. Its own record has further notes.", "HSE06": 2.3, "DD-r²SCAN": 2.41, "HISS": 2.9, "r²SCAN": 1.71}, {"member": "(0/-1)", "note": "It lies on the hexagonal site of C and the quasi-cubic site of Si. Its own record has further notes.", "HSE06": 2.61, "DD-r²SCAN": 2.74, "HISS": 2.71, "r²SCAN": 2.33}], "agreement": {"margin": 0.03, "all methods": {"on_each_member's_sign": {"agree": 3, "disagree": 0}}, "DD-r²SCAN against HSE06": {"on_each_member's_sign": {"agree": 3, "disagree": 0}, "on_each_pair's_order": {"agree": 3, "disagree": 0}, "mean_difference": 0.12, "mean_absolute_difference_as_percent_of_the_mean_size": 5.6, "mean_absolute_difference_in_changes_between_members_as_percent_of_their_mean_size": 1.9}, "HISS against HSE06": {"on_each_member's_sign": {"agree": 3, "disagree": 0}, "mean_difference": 0.237, "mean_absolute_difference_as_percent_of_the_mean_size": 11.0, "mean_absolute_difference_in_changes_between_members_as_percent_of_their_mean_size": 56.7}, "r²SCAN against HSE06": {"on_each_member's_sign": {"agree": 3, "disagree": 0}, "on_each_pair's_order": {"agree": 3, "disagree": 0}, "mean_difference": -0.36, "mean_absolute_difference_as_percent_of_the_mean_size": 16.7, "mean_absolute_difference_in_changes_between_members_as_percent_of_their_mean_size": 36.5}}}, {"quantity": "the mean of the two charges' relaxation energies, in eV", "methods_and_checks": ["DFT, in supercells of 120 to 224 sites, with the screened hybrid HSE06, r²SCAN with 1/ε∞ of exact exchange (DD-r²SCAN), the middle-range hybrid HISS and plain r²SCAN. Each has its own band edges and its own curves, along the line between the two charges' minima. A small v is a vacancy. These missed their lab check: 20 in HSE06, mostly in GaN, were too large by 0.17 eV on average (53% of their mean), as an offset and not a factor, though changes within a host were good to 28%."], "members": [{"member": "(+2/+1)", "note": "It lies on the hexagonal site of C and the quasi-cubic site of Si.", "HSE06": 0.47, "DD-r²SCAN": 0.48, "HISS": 0.52, "r²SCAN": 0.43}, {"member": "(+1/0)", "note": "It lies on the hexagonal site of C and the quasi-cubic site of Si. Its own record has further notes.", "HSE06": 1.22, "DD-r²SCAN": 1.24, "HISS": 1.43}, {"member": "(0/-1)", "note": "It lies on the hexagonal site of C and the quasi-cubic site of Si. Its own record has further notes.", "HSE06": 0.37, "DD-r²SCAN": 0.38, "HISS": 0.42, "r²SCAN": 0.33}]}, {"quantity": "the classical barrier to capturing an electron, in eV, where the level is in the gap and the curves give one under 2.5", "methods_and_checks": ["DFT, in supercells of 120 to 224 sites, with the screened hybrid HSE06, r²SCAN with 1/ε∞ of exact exchange (DD-r²SCAN), the middle-range hybrid HISS and plain r²SCAN. Each has its own band edges and its own curves, along the line between the two charges' minima. A small v is a vacancy. These missed their lab check: half of 16 in HSE06 were 0.12 to 2.3 eV where the measured activation energy is under 0.09, so a high one doesn't show that the real capture is slow."], "members": [{"member": "(+2/+1)", "note": "It lies on the hexagonal site of C and the quasi-cubic site of Si. HSE06's, DD-r²SCAN's, HISS's and r²SCAN's rest on an extended curve."}, {"member": "(+1/0)", "note": "It lies on the hexagonal site of C and the quasi-cubic site of Si. Its own record has further notes.", "HSE06": 0.18, "DD-r²SCAN": 0.11, "HISS": 0.31, "r²SCAN": 0.09}, {"member": "(0/-1)", "note": "It lies on the hexagonal site of C and the quasi-cubic site of Si. Its own record has further notes.", "HSE06": 0.02, "DD-r²SCAN": 0.11, "HISS": 0.19, "r²SCAN": 0.0}]}, {"quantity": "the classical barrier to capturing a hole, in eV, where the level is in the gap and the curves give one under 2.5", "methods_and_checks": ["DFT, in supercells of 120 to 224 sites, with the screened hybrid HSE06, r²SCAN with 1/ε∞ of exact exchange (DD-r²SCAN), the middle-range hybrid HISS and plain r²SCAN. Each has its own band edges and its own curves, along the line between the two charges' minima. A small v is a vacancy. These missed their lab check: half of 16 in HSE06 were 0.12 to 2.3 eV where the measured activation energy is under 0.09, so a high one doesn't show that the real capture is slow."], "members": [{"member": "(+2/+1)", "note": "It lies on the hexagonal site of C and the quasi-cubic site of Si.", "HSE06": 0.74, "DD-r²SCAN": 0.92, "HISS": 0.62, "r²SCAN": 0.56}, {"member": "(+1/0)", "note": "It lies on the hexagonal site of C and the quasi-cubic site of Si. Its own record has further notes.", "HSE06": 0.97, "DD-r²SCAN": 1.3, "HISS": 1.34, "r²SCAN": 0.57}, {"member": "(0/-1)", "note": "It lies on the hexagonal site of C and the quasi-cubic site of Si. Its own record has further notes. HSE06's is over 2.5."}], "agreement": {"margin": 0.03, "all methods": {"on_each_member's_sign": {"disagree": 0}, "on_each_pair's_order": {"agree": 0, "disagree": 0}}, "DD-r²SCAN against HSE06": {"on_each_member's_sign": {"disagree": 0}, "on_each_pair's_order": {"disagree": 0}, "mean_difference": 0.255, "mean_absolute_difference_as_percent_of_the_mean_size": 29.8, "mean_absolute_difference_in_changes_between_members_as_percent_of_their_mean_size": 65.2}, "HISS against HSE06": {"on_each_member's_sign": {"disagree": 0}, "on_each_pair's_order": {"disagree": 0}, "mean_difference": 0.125, "mean_absolute_difference_as_percent_of_the_mean_size": 28.7, "mean_absolute_difference_in_changes_between_members_as_percent_of_their_mean_size": 213.0}, "r²SCAN against HSE06": {"on_each_member's_sign": {"disagree": 0}, "on_each_pair's_order": {"agree": 0, "disagree": 0}, "mean_difference": -0.29, "mean_absolute_difference_as_percent_of_the_mean_size": 33.9, "mean_absolute_difference_in_changes_between_members_as_percent_of_their_mean_size": 95.7}}}]}